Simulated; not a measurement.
{"step": "Si2Cl6* → 2 SiCl3*", "covered_by": "Ni*, 24 in the cell, or 22.9 a nm²", "face": "δ-Ni₂Si(100)", "about": "Part of a network of reactions for the thermal atomic layer deposition of Ni2Si on itself. The slab was cut from the crystal at rev-vdW-DF2's lattice (a = 5.016, b = 3.715, c = 7.040 Å), and is 6.9 Å thick, with its lowest 44% of atoms held and Ni outermost. In rev-vdW-DF2 it had the lowest surface energy, by only 1 to 3%, of 57 endings of 9 low-index faces that aren't polar, each in its smallest cell, at chemical potentials midway between those of the film's equilibria with its two neighbouring solids. In rev-vdW-DF2's tests of this slab with Cl, CO and an adatom, a finer k-mesh than the energies' moved an energy of adsorption by up to 0.007 eV (0.5%), a wider cell (where the site was the same) by 0.009 eV (0.7%), and more held layers by 0.07 eV (5.0%), where the percentages are of those energies' mean size. The film is taken to be this form of the crystal, though it may grow in another, or be amorphous.", "method": "Plane-wave PAW DFT in our DFT code. rev-vdW-DF2 made the structures and vibrations, from starts that learned potentials proposed, and r²SCAN+rVV10, optB88-vdW and RPBE are single points on those structures. optB88-vdW is close kin to rev-vdW-DF2, so their agreement shows little. RPBE has no dispersion, so it binds large fragments too weakly, to the slab and to each other. A star marks what is adsorbed. Energies are electronic, with no zero-point energy unless they say so. PET-MAD ran with D3 dispersion. The slab is Ni48Si24, with its lowest 32 atoms held, in a cell of 1.05 nm² by 27.5 Å, with a dipole correction. Its k-mesh is 2×2 shifted for structures and 3×3 for energies, which are extrapolated from a Gaussian smearing of 0.2 eV. Each energy had a search for lower electronic states. rev-vdW-DF2's also tested for a magnet, and the other methods have spin only where it found one. In a bond or a structure the slab's atoms are marked (s) and the layer's (l), and z is from the slab's highest atom under the layer alone. Atoms count as bonded within 1.22 times the sum of their covalent radii plus 0.1 Å, and hollows of different stacking aren't told apart. Wavenumbers are with the slab held still, so by the reduced mass the stretch of a bond to one of its atoms is too low, by up to about half where that atom is much the lighter. The layer is held still too, so the stretch of a heavy atom's bond to one of its light atoms can be several times too low. The layer serves as the surface. Its atoms stay near their places in the lowest arrangement found in which all touch the slab, and none of the slab's moves by over about 1.8 Å. Each energy is taken against that layer alone. Whatever the equation names is added to the whole layer. Whether such a layer would form, or last at a process's temperature, isn't tested here. Each reactant and product is at its lowest found, in a cell of its own with the whole layer. But Si2Cl6* was sought by landing the free molecule, so a lower form may lie behind a barrier. A path may pass through such a form, and the values still count from the given one.", "the_layer_alone_in_rev-vdW-DF2": {"copies_by_their_bonds": {"Ni to 1 Ni": 8, "Ni to 3 Ni and 2 Si": 4, "Ni to 3 Ni": 4, "Ni to 1 Ni and 1 Si": 4, "Ni to 4 Ni and 1 Si": 4}, "contacts_of_bonding_length_between_copies": {"Ni–Ni": 72}}, "search": "The learned potential PET-MAD began 36 scans and 80 guesses with the bonds half made, and refined the lowest. DFT tried 2 of its lowest paths, and a lower one may exist. Moves between sites are taken to be faster than the step.", "known_errors": ["Against 15 barriers of small molecules on Ru, Rh, Ir and NiAl, derived from measurements (three are those of functionals that match molecular beams, one of them RPBE), the mean absolute error was 0.41 eV (46% of the mean size) in rev-vdW-DF2, 0.50 (55%) in r²SCAN+rVV10, 0.35 (39%) in optB88-vdW and 0.16 (18%) in RPBE. On average rev-vdW-DF2 put the 7 from the gas 0.56 eV (77%) too low, the 5 splittings on the surface 0.29 eV (31%) too low and the 3 recombinations 0.28 eV (22%) too high. In rev-vdW-DF2, 29 differences between them of over 0.2 eV (0.87 on average) were 58% off, and 86% had the right sign. So rev-vdW-DF2 missed our pass mark (0.2 eV and 25%, with differences under 50% off and 85% right in sign). RPBE met it. Trends between faces are barely tested. No measured case had a halogen, a precursor or a large ligand, or was on Mo or a silicide.", "That check is of clean faces. Among spectators only two values were checked, water's binding among O on Ru and CO's barrier to burning among O on Rh (with 0.44 of a layer, against the measured 0.5), and the mean absolute error was 0.18 eV (20% of the mean size) in rev-vdW-DF2, 0.33 (37%) in r²SCAN+rVV10, 0.18 (21%) in optB88-vdW and 0.27 (30%) in RPBE. These are too few for a pass.", "A lower arrangement may exist. A fragment that is no step's reactant has seldom had such a start.", "It found one for 1 of the 2 that had none.", "In 14 random cases with no spin in the narrower cells, VASP's r²SCAN+rVV10 gave the saddles' heights over their two ends within 0.008 eV of this program's on average (1.0% of their mean size), and 0.04 eV at worst."], "outcome": "On the lowest proposed path DFT couldn't converge this step's saddle, so the barrier is only an estimate, which may be too high or too low. The top is no stationary point: DFT relaxed it with its reacting coordinates held where PET-MAD's path was highest, and with springs on any other bond within the adsorbate that was about to part. Its distances from the slab were held too, as a first relaxation slid away from that point or was otherwise unsound. ", "in_rev-vdW-DF2": {"apart": {"Si2Cl6*": "Cl to 1 Ni (×4)"}, "at_the_top": {"bonds_to_the_slab_Å": {"Cl3–Ni(l)": [2.26], "Cl7–Ni(l)": [2.27], "Cl8–Ni(l)": [2.54]}, "own_bonds_Å": {"Cl1–Si2": 2.05, "Si2–Cl3": 2.08, "Si2–Cl4": 2.05, "Si2–Si5": 2.36, "Si5–Cl6": 2.05, "Si5–Cl7": 2.08, "Si5–Cl8": 2.07}, "bader_charge_e": -0.12, "bader_charges_e": {"Cl1": -0.71, "Si2": 2.1, "Cl3": -0.71, "Cl4": -0.72, "Si5": 2.06, "Cl6": -0.71, "Cl7": -0.71, "Cl8": -0.71}, "work_function_eV": {"the_layer_alone": 4.95, "with_it": 4.3}, "moment_of_the_cell_μB": {"the_layer_alone": 10.81, "with_it": 9.56}, "wavenumbers_cm-1": "11i 15 25 28 52 63 77 85 87 122 125 135 159 172 195 203 213 307 411 513 517 532 559 559"}}, "notes": ["Si2Cl6* is taken as it lands from the gas, with no full bond from its Si to the slab. A form with one may be much lower, and may be the one in which it lands on another face.", "The clean face's top is no saddle.", "Past the top further bonds part, to give 2 SiCl* + 4 Cl*, so the path doesn't end at the equation's products.", "The two faces' tops are bound in unlike ways, so their difference includes a change of path.", "In RPBE the reactant lies above the free molecule at this structure, so barriers and rates from that state mean little there."], "doubts": ["Some of these results are doubtful; see the notes after them."], "notes_on_the_results": {"doubts": ["Si2Cl6* has a moment in r²SCAN+rVV10 that differs from rev-vdW-DF2's by over 2 μB, so that energy may include the slab's own magnetism.", "The top has a moment in r²SCAN+rVV10 that differs from rev-vdW-DF2's by over 2 μB, so that energy may include the slab's own magnetism.", "The layer alone has a moment in r²SCAN+rVV10 that differs from rev-vdW-DF2's by over 2 μB, so that energy may include the slab's own magnetism."]}, "run_times": ["a search for a fragment's layers with the learned potential PET-MAD (97 atoms): 2,556 s on 16 vCPUs (AMD EPYC).", "anneals by molecular dynamics, and relaxations with a learned potential, and not DFT (96 atoms): 114 s on one shared H100.", "relaxations with a learned potential, and not DFT (96 atoms): 1 s on one shared H100.", "rev-vdW-DF2 relaxation of a slab in our DFT code, 5 runs (96 atoms): 242 to 462 s each on 16 vCPUs (AMD EPYC, Intel Xeon).", "rev-vdW-DF2 single point on a slab in our DFT code, with a search for lower electronic states, 3 runs (96 atoms): 281 to 377 s each on 16 vCPUs (AMD EPYC, Intel Xeon).", "a search for a fragment's poses with the learned potential PET-MAD (104 atoms): 1,275 s on 16 vCPUs (AMD EPYC).", "a search for a step's saddles with the learned potential PET-MAD (104 atoms): 4,180 s on 16 vCPUs (AMD EPYC).", "rev-vdW-DF2 search for a saddle and its ends in our DFT code, with the learned potential PET-MAD choosing the steps (104 atoms): 28,260 s on 16 vCPUs (Intel Xeon).", "r²SCAN+rVV10 single point on a slab in our DFT code, with a search for lower electronic states (96 atoms): 3,176 s on 16 vCPUs (Intel Xeon).", "optB88-vdW single point on a slab in our DFT code, with a search for lower electronic states (96 atoms): 814 s on 16 vCPUs (Intel Xeon).", "RPBE single point on a slab in our DFT code, with a search for lower electronic states (96 atoms): 301 s on 16 vCPUs (Intel Xeon).", "rev-vdW-DF2 relaxation of a held top in our DFT code, with the learned potential PET-MAD choosing the steps (104 atoms): 180 s on 16 vCPUs (AMD EPYC).", "rev-vdW-DF2 single point on a slab in our DFT code, with a search for lower electronic states (104 atoms): 158 s on 32 vCPUs (AMD EPYC).", "r²SCAN+rVV10 single point on a slab in our DFT code, with a search for lower electronic states (104 atoms): 927 s on 32 vCPUs (AMD EPYC).", "optB88-vdW single point on a slab in our DFT code, with a search for lower electronic states (104 atoms): 161 s on 32 vCPUs (AMD EPYC).", "RPBE single point on a slab in our DFT code, with a search for lower electronic states (104 atoms): 173 s on 32 vCPUs (AMD EPYC).", "rev-vdW-DF2 force constants of an adsorbate by finite differences in our DFT code, 2 runs (104 atoms): 809 to 865 s each on 16 vCPUs (AMD EPYC)."]}